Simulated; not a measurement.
{"formula": "H2Se", "space_group": "Pbcm", "property": "refractive index and optical absorption", "method": {"name": "r²SCAN+rVV10 by independent particles, moved to HSE06's gap, without excitons, local fields, phonons or spin–orbit coupling", "program": "dft", "known_error": "In our tests on three crystals of molecules or rare-gas atoms the refractive index was 6 to 9% too high, partly because their relaxed cells are denser than the measured ones."}, "notes": ["The onsets rest on HSE06's gap, which is too narrow in such crystals, and leave out excitons, which lower a real edge and so take back much of that error, or reverse it. In our two tests, that gap lay 0.3 and 0.4 eV above the measured edge of absorption.", "The remaining notes are on the crystal's structure and ground state.", "In a crystal of molecules, the gap in r²SCAN+rVV10 was typically 35 to 45% narrower than by G₀W₀ in our tests."], "caution": "Some of these results are doubtful; see the notes after them.", "values": {"refractive_index_at_long_wavelengths": 1.89, "electronic_permittivity": 3.56, "refractive_index_at_589_nm": 1.95, "refractive_index_at_589_nm_by_polarisation": {"along a": 1.91, "along b": 1.98, "along c": 1.95}, "birefringence_at_long_wavelengths": 0.047, "birefringence_at_589_nm": 0.065, "abbe_number": 22, "onset_of_direct_absorption_at_1_per_μm_eV": 4.75, "onset_above_band_gap_eV": 0.06, "onset_of_direct_absorption_at_10_per_μm_eV": 4.99, "direct_absorption_at_589_nm_per_μm": 0, "efficiency_of_an_ideal_solar_cell_0.5_μm_thick_by_direct_absorption_percent": 0.0}, "structure": {"cell": {"a": 4.201, "b": 13.623, "c": 6.785}, "sites": [["H", "4d", 0.192, 0.2186, 0.25], ["H", "4d", 0.2172, 0.0613, 0.25], ["H", "8e", 0.3274, 0.6224, 0.5929], ["Se", "4d", 0.0376, 0.636, 0.25], ["Se", "4d", 0.4333, 0.3924, 0.25]], "relaxed_in": "r²SCAN+rVV10", "starting_structure": "a guess, made by putting other elements into another crystal's structure, and relaxing or resizing it with learned potentials"}, "ground_state": {"method": "r²SCAN+rVV10", "program": "dft", "energy_above_hull_meV_per_atom": 0, "magnetic_order": "none"}, "notes_on_the_results": {"notes": ["Every transition is moved up by 0.65 eV, which makes the least direct gap 4.71 eV, as in HSE06. That is also its band gap, to within 0.02 eV.", "The transition across r²SCAN+rVV10's least direct gap, at Γ, is allowed: its Kane energy 2|p|²/m is 5.80 eV, as a mean over polarisations (0.00 along a, 9.4 along b and 8.0 along c). That is summed over the 2 transitions within about 0.03 eV of the lowest.", "Some polarisation reaches 1 per μm at 4.72 eV, and at 4.98 eV all of them do, a spread of 0.26 eV. By axis, it is first reached at 4.98 eV along a, 4.72 eV along b and 4.75 eV along c.", "Up to 12 eV, the mean ε₂, smoothed by 0.1 eV, has peaks of 6.3 at 6.5 eV and 4.1 at 10.5 eV.", "Spin–orbit coupling, which is left out, narrows the band gap by 0.05 eV, and may move the onsets by as much."]}, "run_times": {"this_property": ["HSE06 single point with band energies (24 atoms, 18 k-points, bands at 7 k-points): 22 s on 16 vCPUs (Intel Xeon).", "r²SCAN+rVV10 single point with independent-particle optics (24 atoms, 40 k-points, 152 bands, k·p interpolation between the k-points): 95 s on 4 vCPUs (Intel Xeon).", "r²SCAN+rVV10 single point with independent-particle optics (24 atoms, 40 k-points, 1 k-point for the optics, 45 empty bands): 42 s on 4 vCPUs (Intel Xeon).", "Together these used 15 vCPU-minutes."]}}